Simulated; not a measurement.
{"formula": "Eu2OI2", "space_group": "Ibam", "property": "relaxed structure and formation energy", "method": {"name": "r²SCAN+rVV10", "program": "our DFT code", "known_error": "On compounds with a large volume per atom in our tests, it missed measured formation enthalpies by 0.06 eV per atom and volumes by 1.7% on average. Its competing phases and elements may have used any of our builds. Put on one zero, their energies agreed within 0.13 meV per atom in nine of ten, but about one magnetic run in fifty ended in another state."}, "notes": ["A learned potential took the relaxation's first steps, and DFT finished it. No distortion of lower symmetry was looked for, except any that an order of spins or orbitals brings, so the crystal may be unstable against one.", "The values with spin–orbit coupling rest on a further run, with no atom moved and the spins started along c. All the others leave it out. In our tests on six compounds, our DFT code and VASP differed by 0.01 eV per atom on average in the coupling's effect on the formation energy.", "The hull is built from a list of measured and predicted phases of these elements, in the same method. Most of those were relaxed by a learned potential and then loosely by DFT, which in a few left the potential's cell as it was.", "Our list of phases has no other structure of this formula, so none was compared.", "r²SCAN can make the volume of a compound of divalent Eu 5% too small."], "caution": "Some of these results are doubtful; see the notes after them.", "values": {"formation_energy_eV_per_atom": -2.383, "energy_above_hull_meV_per_atom": 1, "cohesive_energy_eV_per_atom": 4.49, "band_gap_eV": 0.0, "states_at_fermi_level_per_eV_per_atom": null, "unenhanced_sommerfeld_coefficient_mJ_per_K2_per_mol_of_atoms": null, "density_g_per_cm3": 6.42, "volume_Å3_per_atom": 29.68, "magnetic_order": "ferromagnetic", "kind_of_order_is_decided_in_this_method": false, "net_moment_μB_per_formula_unit": 14.0, "formation_energy_with_spin_orbit_eV_per_atom": -2.368, "band_gap_with_spin_orbit_eV": 0.0, "states_at_fermi_level_with_spin_orbit_per_eV_per_atom": null, "dimensions_of_bonding": 3, "is_polar": false, "nearest_neighbours_Å": {"Eu–O": 2.35, "Eu–I": 3.32}, "neighbours": {"Eu": "2 O at 2.35 Å (85° apart), 5 I at 3.32 to 3.55 Å and 1 Eu at 3.46 Å [1 more I at 3.90 Å]", "O": "4 Eu at 2.35 Å", "I": "5 Eu at 3.32 to 3.55 Å"}, "lowest_mixture_of_other_formulas": [{"formula": "Eu4OI6", "space_group": "P6_3mc", "share_of_atoms": 0.733, "formation_energy_eV_per_atom": -2.117, "structure_is_from": "the Materials Project"}, {"formula": "EuO", "space_group": "Fm-3m", "share_of_atoms": 0.267, "formation_energy_eV_per_atom": -3.118, "structure_is_from": "the Materials Project"}], "energy_above_that_mixture_meV_per_atom": 1}, "structure": {"cell": {"a": 7.29, "b": 12.786, "c": 6.369}, "sites": [["Eu", "8j", 0.1755, 0.0909, 0], ["O", "4a", 0, 0, 0.25], ["I", "8j", 0.1512, 0.3502, 0]], "relaxed_in": "r²SCAN+rVV10", "before_relaxation": {"source": "a calculated one from the Materials Project", "space_group": "Ibam", "cell": {"a": 7.519, "b": 12.791, "c": 6.411}, "sites": [["Eu", "8j", 0.1732, 0.0898, 0], ["O", "4a", 0, 0, 0.25], ["I", "8j", 0.1487, 0.3513, 0]]}}, "notes_on_the_results": {"notes": ["Through its 2 O and 5 I, Eu shares faces with 2 Eu, edges with 6 Eu, and corners with 8 Eu.", "The formation energy is relative to distorted bcc Eu (antiferromagnetic in r²SCAN+rVV10), O₂ molecules and solid I₂.", "The relaxed crystal is itself among the listed phases, one from the Materials Project, and the Materials Project or the COD lists a sample in its space group.", "The magnetic order is undecided, since the lowest states are too close to rank with confidence.", "Any gap is under 0.05 eV, as the valence and conduction bands touch or nearly do. r²SCAN puts europium's filled 4f states too high, which often closes a gap, and then makes its magnetic order unreliable. In that functional the crystal's electrons nearly fill whole bands, so the real one may well be a semiconductor.", "With spin–orbit coupling it has no gap, as the valence and conduction bands, of both spins together, touch. Without it there is none, as they overlap by at least 0.02 eV.", "r²SCAN+rVV10 can choose the wrong magnetic order in a metal.", "No value is given for the states at the Fermi level or the Sommerfeld coefficient, since the states vary too steeply with energy there for an average to describe them."]}, "run_times": {"relaxation_and_ground_state": ["Our DFT code, r²SCAN+rVV10 single point (10 atoms, 32 k-points, spin-polarised): 18 s on 4 vCPUs (AMD EPYC).", "Our DFT code, r²SCAN+rVV10 single point, 14 runs (spin-polarised): from 9 s (10 atoms, 128 k-points, light settings) to 32 s (20 atoms, 150 k-points) on 16 vCPUs (AMD EPYC), summing to 4.1 min.", "Our DFT code, r²SCAN+rVV10 relaxation (10 atoms, 135 k-points, spin-polarised, 6 steps): 28 s on 16 vCPUs (AMD EPYC).", "Our DFT code, r²SCAN+rVV10 single point with band energies, 4 runs (10 atoms, 300 k-points, spin-polarised): from 23 s (bands at 18 k-points) to 43 s (bands at 153 k-points) on 16 vCPUs (AMD EPYC), summing to 2.0 min.", "Our DFT code, r²SCAN+rVV10 single point with density of states (10 atoms, 75 k-points, 600-point k-mesh for the density of states, spin-polarised): 41 s on 16 vCPUs (AMD EPYC).", "Our DFT code, r²SCAN+rVV10+SOC single point with density of states (10 atoms, 75 k-points, 600-point k-mesh for the density of states): 6.8 min on 16 vCPUs (AMD EPYC).", "Our DFT code, r²SCAN+rVV10+SOC single point with band energies (10 atoms, 75 k-points, bands at 16 k-points): 3.8 min on 16 vCPUs (AMD EPYC).", "Together these used 4.8 vCPU-hours."]}}